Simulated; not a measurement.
{"material": "amorphous Zr oxynitride with 45% N", "nominal_atomic_percent": {"N": 27.91, "O": 34.11, "Zr": 37.98}, "how_its_cells_were_made": "The learned potential PET-MAD-S 1.6 cooled 6 melts of about 100 atoms (starting temperature 3900 to 4300 K) at 87 to 280 K/ps, with its pressure corrected to DFT's, to 45% of their starting temperature, and then to 300 K in a few ps. VASP, in r²SCAN+rVV10 without spin, then relaxed each glass's atoms and volume at 0 K. Springs kept the hot anions from pairing. So fast a quench leaves more disorder than a real glass has, and the composition may really crystallise or unmix.", "cell": "Number 1 of 6. One cell's values scatter about the glass's.", "atoms_in_the_cell": {"N": 28, "O": 34, "Zr": 38}, "structure": {"method": "A learned potential's quench, last relaxed in r²SCAN+rVV10 by our DFT code.", "cubic_cell_side_angstrom": 10.989, "positions_angstrom": {"N": [[3.02, 10.81, 3.81], [2.31, 4.73, 0.34], [8.83, 3.7, 7.27], [5.83, 3.68, 9.58], [5.61, 9.41, 9.36], [0.86, 2.84, 7.65], [8.4, 0.67, 2.89], [6.05, 6.05, 7.32], [2.81, 2.2, 9.35], [0.43, 7.62, 0.85], [3.3, 1.44, 6.59], [2.99, 10.34, 9.36], [3.12, 10.1, 1.0], [8.09, 6.1, 5.12], [2.09, 9.97, 6.89], [5.92, 3.04, 3.82], [5.26, 1.05, 8.74], [5.56, 6.78, 10.4], [8.96, 8.86, 3.21], [8.79, 3.28, 4.62], [5.67, 0.24, 3.17], [0.26, 10.71, 0.56], [2.43, 5.44, 3.11], [2.78, 1.89, 1.25], [10.44, 6.36, 3.68], [10.97, 2.75, 2.26], [0.03, 8.47, 9.03], [5.95, 9.02, 1.12]], "O": [[0.66, 4.45, 5.25], [8.69, 0.45, 5.57], [3.43, 4.79, 8.68], [3.04, 2.89, 3.92], [2.7, 7.51, 10.4], [6.16, 3.26, 6.96], [5.03, 8.33, 7.04], [7.79, 6.17, 2.01], [5.87, 8.66, 3.95], [8.02, 0.44, 0.15], [4.18, 6.49, 5.12], [6.06, 0.57, 5.74], [9.85, 5.46, 0.53], [10.38, 9.43, 6.2], [5.64, 1.54, 0.48], [2.08, 6.74, 6.75], [8.49, 3.16, 9.92], [0.02, 2.86, 10.27], [0.2, 5.45, 8.99], [1.15, 8.37, 4.67], [8.1, 9.14, 8.7], [3.62, 4.23, 6.09], [8.11, 1.2, 8.05], [10.55, 6.74, 6.37], [7.96, 3.39, 1.81], [0.61, 1.39, 5.18], [10.62, 0.44, 8.2], [4.92, 5.02, 1.54], [7.72, 8.82, 5.87], [3.91, 7.64, 1.92], [8.87, 8.59, 0.45], [0.04, 10.84, 3.25], [8.21, 6.36, 9.02], [5.93, 5.92, 3.66]], "Zr": [[9.6, 10.31, 1.75], [9.02, 10.36, 7.39], [4.57, 4.96, 10.56], [6.26, 7.19, 5.36], [9.45, 7.88, 4.99], [9.68, 3.54, 0.69], [1.57, 3.99, 9.45], [1.3, 6.34, 4.63], [4.42, 9.62, 2.72], [4.51, 1.35, 4.54], [7.24, 4.62, 8.3], [1.72, 0.32, 1.94], [0.87, 8.27, 7.21], [1.93, 3.5, 2.06], [7.58, 2.2, 6.07], [4.34, 2.76, 7.95], [2.19, 6.59, 1.25], [3.79, 0.94, 10.64], [9.65, 7.12, 2.0], [3.91, 6.06, 7.07], [6.82, 1.81, 9.8], [9.67, 4.87, 5.8], [7.32, 9.63, 10.7], [7.33, 10.28, 4.25], [1.74, 0.74, 8.09], [1.39, 10.37, 4.97], [6.51, 7.66, 8.58], [1.19, 9.18, 10.58], [5.94, 6.91, 1.65], [4.27, 8.73, 10.74], [7.51, 4.59, 3.47], [1.83, 2.92, 5.83], [4.43, 10.27, 7.79], [9.95, 2.41, 8.52], [10.03, 1.74, 3.82], [4.23, 4.74, 3.98], [6.71, 1.73, 2.2], [10.09, 6.79, 9.82]]}}, "density": {"method": "The volume that VASP's r²SCAN+rVV10 gave after the learned potential's quench.", "known_error": "It was 4% from the measured density (root mean square) in 45 oxide glasses and dense films.", "g_per_cm3": 5.51}, "thermal_conductivity": {"method": "Calculated by the harmonic theory of Allen and Feldman, in r²SCAN+rVV10 without spin, by our plane-wave PAW DFT code. That relaxed the cell's atoms again at its volume, to 0.003 eV/Å, and found its force constants by perturbation theory, at 500 eV and Γ. They were interpolated to 4×4×4 wavevectors, with the long-ranged forces of the Born charges. A mode's diffusivity sums its couplings to the others by the heat flux, and we gave that sum's delta function a Gaussian's standard deviation of 1.1 meV, which is four spacings of the lower half of the modes. The modes have Bose–Einstein statistics, and the structure is frozen at every temperature. Anharmonicity, the long free paths of sound waves, any electrons' heat and a film's interfaces are left out.", "known_error": "It usually reads low, and it failed its check on films. For about 55 bulk oxide glasses at room temperature, it gave a median 0.8 of the measured value, and 0.65 to 1.1 for eight in ten. About a quarter of those were measured as diffusivities, which we multiplied by our own heat capacities. For 19 oxide and nitride films the median was 0.8 too, but that range was 0.5 to 1.6, and it predicted the changes between one laboratory's films no better than assuming none. In–Zn and In–Ga–Zn oxides read 0.45 to 0.75, and no oxide of Hf or Zr could be checked. Other temperatures are nearly unchecked, and the cold values can be much lower still, as Si₃N₄'s was at 100 K.", "at_300_k_w_per_m_k": 1.01, "along_x_y_and_z_at_300_k_w_per_m_k": [1.05, 1.05, 0.927], "by_temperature_w_per_m_k": {"100 K": 0.502, "150 K": 0.702, "200 K": 0.842, "250 K": 0.939, "300 K": 1.01, "400 K": 1.09, "500 K": 1.13, "600 K": 1.16}}, "dielectric_response": {"method": "Perturbation theory in r²SCAN+rVV10 by our DFT code, on a shifted 2×2×2 mesh, with the ions' part from the harmonic modes at Γ. One soft mode can dominate that part in a cell.", "known_error": "These weren't themselves checked against measurements. In 356 oxide cells both constants were a median 2% above those of a method in VASP, whose static constant erred by about 25% against measured oxides. That one was 1.6 to 1.8 times too high for five of nine films with much La or Zr, and only 0.4 to 0.6 of the four highest measured constants, those of Nb₂O₅, SrTa₂O₆, LaLuO₃ and a bismuth borate.", "electronic_dielectric_constant": 6.28, "static_dielectric_constant": 29.0, "mean_born_charges_e": {"N": -3.43, "O": -2.81, "Zr": 5.05}}, "notes_on_the_results": {"remarks": ["4 of the 6 melts showed Bragg peaks at first, and ended amorphous only when cooled again, faster."]}, "run_times": ["r²SCAN+rVV10 relaxation, perturbation theory with a field and Allen–Feldman sums in our DFT code (100 atoms): 581 s on 16 vCPUs (AMD EPYC)."]}